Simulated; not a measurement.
{"formula": "In4Ga", "space_group": "P4/nbm", "property": "optical response and colour of a metal", "method": {"name": "r²SCAN", "program": "dft", "known_error": "In our tests on 21 metals, its reflectance near 633 nm missed the measured one by 4 percentage points in the median, but by 19 to 28 in copper, TiN and AuAl₂, and in an earlier test by 38 in VN."}, "notes": ["The spectrum is that of independent particles, without local fields or spin–orbit coupling. The free electrons' damping isn't calculated, but taken as 0.1 eV. The transitions between bands are smeared by 0.1 eV, and their lifetimes, which would smooth peaks and dips, are left out.", "A reflectance is a flat surface's at normal incidence, and the colour is that of its mirror reflection in daylight. They and ε are means over polarisations. The film is free-standing and has that mean ε, and the sunlight is AM1.5G. The sphere is far smaller than the wavelength, and a value for a range is a mean over photon energy.", "The lowest plasmon is taken as the first energy at which ε₁ rises through zero with an ε₂ under 2, or under 5 if that zero is sharp. The strongest peak of energy loss can lie far higher. Over 8 eV ε₁ often grazes zero, so the plasmon can be many eV wide, and another zero could have counted. Its energy hasn't been tested against measurement."], "values": {"unscreened_plasma_energy_of_free_electrons_eV": 7.21, "least_unscreened_plasma_energy_over_polarisations_eV": 7.03, "polarisation_of_plasmon_and_onset": "none, as they are those of the mean ε", "lowest_plasmon_eV": 11.46, "interband_onset_eV": null, "reflectance_percent": {"450 nm": 84, "550 nm": 84, "633 nm": 83, "650 nm": 83}, "permittivity_at_633_nm": {"ε1": -34, "ε2": 23}, "interband_ε2": {"0.5 eV": 143, "0.75 eV": 84, "1 eV": 109, "1.25 eV": 66, "1.5 eV": 34, "2 eV": 22, "3 eV": 7.5, "5 eV": 1.7}, "plasmonic_quality_−ε1/ε2_at_633_nm": 1.4, "colour_CIELAB": {"L*": 93, "a*": 0, "b*": 0, "C*": 0}, "sunlight_absorbed_by_an_opaque_piece_percent": 15, "daylight_through_a_10_nm_film_percent": 13, "width_of_hyperbolic_range_eV": 0.0, "absorption_of_a_small_sphere_in_water_um2_per_um3": {"400 to 700 nm": 5.8, "700 to 1350 nm": 1.3}, "mean_interband_ε2_from_800_to_2500_nm": 82}, "structure": {"origin_choice": 2, "cell": {"a": 6.454, "c": 6.09}, "sites": [["In", "8m", 0.0755, 0.9245, 0.2743], ["Ga", "2a", 0.25, 0.25, 0]], "relaxed_in": "r²SCAN", "starting_structure": "a calculated one from the Alexandria database"}, "ground_state": {"method": "r²SCAN", "program": "dft", "energy_above_hull_meV_per_atom": 27, "magnetic_order": "none"}, "notes_on_the_results": {"notes": ["The free electrons' plasma energy is 7.21 eV (7.3 across c and 7.0 along c). With the transitions between bands, the lowest plasmon lies at 11.46 eV, where the mean ε₁ rises through zero and ε₂, with the free electrons' part, is 0.10.", "The mean ε₂ of the transitions between bands is already over 1 at 0.3 eV, the lowest energy that is looked at, so no onset is given. A clear window, in which it stays under 1 just above the plasmon, is looked for only where the plasmon lies under 5 eV.", "The absorption of a small sphere of it in water has no strong, clear peak between 0.5 and 5 eV, but rises to 88 μm² per μm³ by 5 eV. The sphere's plasmon needs ε₁ near −3.5 and a small ε₂."]}, "run_times": {"this_property": ["r²SCAN single point with independent-particle optics (10 atoms, 250 k-points, 139 bands, k·p interpolation between the k-points): 58 s on 4 vCPUs (AMD EPYC)."]}}